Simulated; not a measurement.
{"formula": "ZrMoSi", "space_group": "Pnma", "property": "vacancy", "of": {"defect": "Mo vacancy", "charge": 0}, "method": {"name": "r²SCAN supercell, relaxed in a fixed cell", "program": "dft", "known_error": "In 25 pure metals the vacancy's energy was 0.3 eV from the measured one on average and up to 1.1 eV off; no alloy or metallic compound was checked, and of magnetic compounds only two oxides, whose O vacancies were 0.3 and 0.9 eV too high."}, "notes": ["It is in a supercell of 48 atoms that repeats every 9.9 Å.", "In the compound the chemical potential of Mo is at most its element's, and wherever it is lower, the vacancy costs less by as much."], "values": {"formation_energy_with_its_atom_put_in_its_element_eV": 2.46, "the_same_with_no_atom_moved_eV": 2.68, "element_as": "bcc Mo (space group Im-3m)", "change_of_net_moment_muB": 0.0}, "structure": {"cell": {"a": 6.979, "b": 3.527, "c": 8.219}, "sites": [["Zr", "4c", 0.0432, 0.25, 0.1679], ["Mo", "4c", 0.131, 0.25, 0.561], ["Si", "4c", 0.257, 0.25, 0.8631]], "relaxed_in": "r²SCAN", "starting_structure": "a calculated one from the Materials Project"}, "ground_state": {"method": "r²SCAN", "program": "dft", "energy_above_hull_meV_per_atom": 0, "magnetic_order": "none"}, "notes_on_the_results": {"notes": ["Relaxing moves the nearest atoms: 4 Si by between 0.13 Å inwards and 0.03 Å outwards; 2 Mo by 0.01 Å outwards; 2 Zr by under 0.01 Å.", "A learned potential (PET-OMat) gave DFT its first guess, and found no other low minimum by pushing the atoms around this vacancy."]}, "run_times": {"this_property": ["The learned potential PET-OMat, relaxations of a supercell with a vacancy (47 atoms, 1 defect position): 19 s on 16 vCPUs (AMD EPYC).", "r²SCAN relaxation in a fixed cell, 2 runs (3×3×3 k-mesh, 5 steps): 31 s (47 atoms) and 42 s (48 atoms) on 16 vCPUs (AMD EPYC).", "r²SCAN single point, 5 runs: from 14 s (12 atoms, 864 k-points) to 2.4 min (47 atoms, 6×6×6 k-mesh) on 16 vCPUs, summing to 4.5 min.", "r²SCAN single point (12 atoms, 108 k-points): 11 s on 4 vCPUs (AMD EPYC).", "Together these used 98 vCPU-minutes.", "Its runs, timed or not, include those on the perfect crystal, but not any shared ones behind its element's energy."]}}